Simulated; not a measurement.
{"formula": "Rh4CuAl3", "space_group": "Pmmm", "property": "relaxed structure and formation energy", "method": {"name": "r²SCAN", "program": "dft", "known_error": "On alloys and other crystals with few anions or none in our tests, it missed measured formation enthalpies by 0.05 eV per atom and volumes by 1.5% on average. Its competing phases and elements may have used any of our builds. Put on one zero, their energies agreed within 0.13 meV per atom in nine of ten, but about one magnetic run in fifty ended in another state."}, "notes": ["A learned potential took the relaxation's first steps, and DFT finished it. No distortion of lower symmetry was looked for, except any that an order of spins or orbitals brings, so the crystal may be unstable against one.", "The hull is built from a list of measured and predicted phases of these elements, in the same method. Most of those were relaxed by a learned potential and then loosely by DFT, which in a few left the potential's cell as it was.", "In our tests the cohesive energies of 22 transition metals missed by 0.4 eV per atom on average, and a compound carries its elements' errors in proportion.", "The states at the Fermi level are averaged over about 0.1 eV.", "A label such as Rh1 counts that element's sites, in the structure's order.", "The formation energy is relative to fcc Rh, fcc Cu and fcc Al."], "structure": {"cell": {"a": 2.971, "b": 4.191, "c": 8.386}, "sites": [["Rh", "1a", 0, 0, 0], ["Rh", "1c", 0, 0, 0.5], ["Rh", "2r", 0, 0.5, 0.2548], ["Cu", "1f", 0.5, 0.5, 0], ["Al", "1h", 0.5, 0.5, 0.5], ["Al", "2s", 0.5, 0, 0.2445]], "relaxed_in": "r²SCAN", "before_relaxation": {"source": "a calculated one from the Alexandria database", "space_group": "Pmmm", "cell": {"a": 2.996, "b": 4.24, "c": 8.479}, "sites": [["Rh", "1a", 0, 0, 0], ["Rh", "1c", 0, 0, 0.5], ["Rh", "2r", 0, 0.5, 0.2559], ["Cu", "1f", 0.5, 0.5, 0], ["Al", "1h", 0.5, 0.5, 0.5], ["Al", "2s", 0.5, 0, 0.2438]]}}, "values": {"formation_energy_eV_per_atom": -0.902, "energy_above_hull_meV_per_atom": 15, "cohesive_energy_eV_per_atom": 5.46, "band_gap_eV": 0.0, "states_at_fermi_level_per_eV_per_atom": 0.43, "unenhanced_sommerfeld_coefficient_mJ_per_K2_per_mol_of_atoms": 1.0, "density_g_per_cm3": 8.85, "volume_Å3_per_atom": 13.05, "magnetic_order": "none", "dimensions_of_bonding": 3, "is_polar": false, "nearest_neighbours_Å": {"Rh–Al": 2.53, "Rh–Cu": 2.57}, "neighbours": {"Rh1": "4 Al at 2.53 Å, 4 Cu at 2.57 Å and 6 Rh (2 at 2.97 and 4 at 2.99 Å)", "Rh2": "8 Al (4 at 2.57 and 4 at 2.61 Å) and 6 Rh (4 at 2.94 and 2 at 2.97 Å)", "Rh3": "6 Al (2 at 2.54 and 4 at 2.57 Å), 2 Cu at 2.60 Å and 6 Rh (2 at 2.94, 2 at 2.97 and 2 at 2.99 Å)", "Cu": "8 Rh (4 at 2.57 and 4 at 2.60 Å), 4 Al at 2.93 Å and 2 Cu at 2.97 Å", "Al1": "8 Rh (4 at 2.54 and 4 at 2.57 Å) and 6 Al (2 at 2.97 and 4 at 3.00 Å)", "Al2": "8 Rh (2 at 2.53, 4 at 2.57 and 2 at 2.61 Å), 2 Cu at 2.93 Å and 4 Al (2 at 2.97 and 2 at 3.00 Å)"}, "lowest_mixture_of_other_formulas": [{"formula": "Rh6CuAl5", "space_group": "Cmmm", "share_of_atoms": 0.9, "formation_energy_eV_per_atom": -1.013, "structure_is_by_analogy": true}, {"formula": "Cu", "share_of_atoms": 0.05}, {"formula": "Rh", "share_of_atoms": 0.05}], "energy_above_that_mixture_meV_per_atom": 9}, "notes_on_the_results": {"notes": ["The crystal lies 15 meV per atom above another structure of this formula, one built by analogy with a form of Sc₃Rh₄Cu, in space group R-3m. That structure has a formation energy of −0.917 eV per atom and 13.0 Å³ per atom, and is listed with 8 atoms in its primitive cell. On its own mesh of k-points, that structure's gap is zero in r²SCAN.", "The relaxed crystal is itself among the listed phases, one from Alexandria.", "No lower state came from starting with parallel or opposed spins."]}, "run_times": {"relaxation_and_ground_state": ["The learned potential PET-MAD, first guess at the structure, which DFT may not use (8 atoms): 10 s on 4 vCPUs (Intel Xeon).", "r²SCAN single point, 9 runs (8 atoms): from 7 s (288 k-points, light settings) to 14 s (840 k-points) on 4 vCPUs (AMD EPYC), summing to 92 s.", "r²SCAN single point, 4 runs (16 atoms, spin-polarised, light settings): from 10 s (189 k-points) to 17 s (168 k-points) on 16 vCPUs, summing to 50 s.", "r²SCAN relaxation (8 atoms, 378 k-points, 5 steps): 8 s on 16 vCPUs (AMD EPYC).", "r²SCAN single point with band energies (8 atoms, 420 k-points, bands at 366 k-points): 8 s on 16 vCPUs (AMD EPYC).", "Together these used 24 vCPU-minutes."]}}